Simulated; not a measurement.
{"formula": "Sr2IO5", "space_group": "C2", "property": "magnetic ground state among collinear orders", "method": {"name": "r²SCAN", "program": "dft", "known_error": "On insulators without a U in our tests, it told rightly whether a magnet has a net moment or is an antiferromagnet in 124 of 135, missed measured ordered moments by 0.4 μB on average, and gave an order to 9 of 22 that really have none. Its competing phases and elements may have used any of our builds. Put on one zero, their energies agreed within 0.13 meV per atom in nine of ten, but about one magnetic run in fifty ended in another state."}, "notes": ["The moments are spins alone, and a site's is that within a sphere whose radius is about 0.4 of its atom's shortest bond.", "A label such as O2 counts that element's sites, in the structure's order.", "The values with spin–orbit coupling rest on a further run, with no atom moved and the spins started along c. All the others leave it out."], "caution": "Some of these results are doubtful; see the notes after them.", "structure": {"cell": {"a": 10.75, "b": 4.836, "c": 6.8, "beta": 123.85}, "sites": [["Sr", "4c", 0.2111, 0, 0.7444], ["I", "2a", 0, 0.0169, 0], ["O", "2a", 0, 0.3963, 0], ["O", "4c", 0.0435, 0.9923, 0.3158], ["O", "4c", 0.2138, 0.0004, 0.1258]], "relaxed_in": "r²SCAN", "starting_structure": "a calculated one from the Alexandria database"}, "values": {"magnetic_order": "antiferromagnetic", "kind_of_order_is_decided_in_this_method": true, "net_moment_μB_per_formula_unit": 0.0, "site_moments_μB": {"I": [0.07, -0.07], "O2": [0.17, -0.17], "O3": [0.15, -0.15]}, "with_spin_orbit": {"sizes_of_spin_moments_μB": {"O": {"from": 0.01, "to": 0.17}}}, "without_it_on_the_same_k_points": {"sizes_of_spin_moments_μB": {"O": {"from": 0.01, "to": 0.17}}}, "list_of_orders": [{"order": "the ground state's order (spins opposed in all of the O2–O2 pairs at 3.12 Å and none of the O3–O3 pairs at 3.30 Å)", "energy_meV_per_magnetic_atom": -3.4}, {"order": "spins opposed in all of the O2–O2 pairs at 3.12 Å and all of the O3–O3 pairs at 3.30 Å", "energy_meV_per_magnetic_atom": -3.3}, {"order": "spins opposed in all of the O2–O2 pairs at 3.12 Å and all of the O3–O3 pairs at 3.30 Å (0.2 μB on only half of the O)", "energy_meV_per_magnetic_atom": -3.3}, {"order": "parallel spins", "energy_meV_per_magnetic_atom": 0}]}, "ground_state": {"method": "r²SCAN", "program": "dft", "energy_above_hull_meV_per_atom": 183}, "notes_on_the_results": {"notes": ["By their coarse meshes of k-points, the list's energies can be several meV off.", "Spins are parallel out to 2.77 Å, and opposed in all of the O2–O2 pairs at 3.12 Å and in none of the O3–O3 pairs at 3.30 Å.", "This is the lowest state found from 19 collinear starts. The list's distances and energies, per magnetic atom, are from rougher runs with fewer k-points, on the structure relaxed from parallel spins. With the full k-points, and relaxed only where that promised a gain, this state lies 3.4 meV per magnetic atom below parallel spins. Relaxing this order promised next to no gain, so its structure is the one to which the parallel start relaxed. The list leaves out further states, from 0.0 up. The atoms that count as magnetic here are 4/5 of the O.", "Where a spin is spread over several atoms, as here, the gap in r²SCAN was typically about half of HSE06's in our tests."]}}